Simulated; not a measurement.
{"formula": "NaCuHfSeS2", "space_group": "Cmcm", "property": "Bader charges", "method": {"name": "r²SCAN, with Bader's analysis of the density", "program": "our DFT code", "known_error": "In our tests on over 100 crystals, our DFT code's and VASP's mean charges of an element differed by 0.01 e in the median, and by about 0.3 e at most, in perchlorates, where our DFT code's match a calculation with all the electrons."}, "notes": ["A Bader charge is not an oxidation state: in a salt it's usually smaller, and in an alloy it also counts how the atoms share the space.", "Our own script averages the atoms' charges, and gives any maximum of the density on a bond between two like atoms of a non-metal or metalloid to those atoms.", "The values leave out spin–orbit coupling.", "The remaining notes are on the crystal's structure and ground state.", "r²SCAN puts Cu's and Ag's filled d levels too high, so such a compound's gap is typically 0.6 to 1.1 eV too narrow, and can close."], "structure": {"cell": {"a": 3.708, "b": 13.262, "c": 9.959}, "sites": [["Na", "4c", 0, 0.2347, 0.25], ["Cu", "4c", 0, 0.5302, 0.25], ["Hf", "4a", 0, 0, 0], ["Se", "4c", 0, 0.9125, 0.25], ["S", "8f", 0, 0.3748, 0.5613]], "relaxed_in": "r²SCAN", "starting_structure": "a calculated one from the Open Quantum Materials Database"}, "values": {"mean_charges_e": {"Na": 0.88, "Cu": 0.36, "Hf": 2.18, "Se": -1.06, "S": -1.18}, "mean_basin_volumes_Å3": {"Na": 9.9, "Cu": 12.8, "Hf": 12.6, "Se": 29.4, "S": 28.9}}, "ground_state": {"method": "r²SCAN", "program": "our DFT code", "energy_above_hull_meV_per_atom": 16, "magnetic_order": "none"}, "run_times": {"this_property": ["Our DFT code, r²SCAN single point with Bader charges (12 atoms, 160 k-points): 46 s on 4 vCPUs (Intel Xeon)."]}}